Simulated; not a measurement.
{"step": "CH3OH* → CH3O* + H*", "covered_by": "acac*, 3 in the cell, or 1.7 a nm²", "abbreviations": {"acac": "acetylacetonate, C5H7O2"}, "face": "Rh(211)", "about": "Part of a network of reactions for the thermal atomic layer deposition of Rh on itself. The slab was cut from the crystal at rev-vdW-DF2's lattice (a = 3.811 Å), and is 8.4 Å thick, with its lowest 50% of atoms held. It has (111) terraces three atoms wide, between (100) steps. In rev-vdW-DF2's tests of this slab with Cl, CO and an adatom, a finer k-mesh than the energies' moved an energy of adsorption by up to 0.02 eV (1.3%), a wider cell (where the site was the same) by 0.006 eV (0.4%), and more held layers by 0.03 eV (1.7%), where the percentages are of those energies' mean size. The clean slab has no moment in rev-vdW-DF2, but r²SCAN+rVV10 has a magnetic state that is 2 meV an atom lower, which isn't used.", "method": "Plane-wave PAW DFT in our DFT code. rev-vdW-DF2 made the structures and vibrations, from starts that learned potentials proposed, and r²SCAN+rVV10, optB88-vdW and RPBE are single points on those structures. optB88-vdW is close kin to rev-vdW-DF2, so their agreement shows little. RPBE has no dispersion, so it binds large fragments too weakly, to the slab and to each other. A star marks what is adsorbed. Energies are electronic, with no zero-point energy unless they say so. PET-MAD ran with D3 dispersion. The slab is Rh120, with its lowest 60 atoms held, in a cell of 1.78 nm² by 25 Å, with a dipole correction. Its k-mesh is 2×2 shifted for structures and 2×2 shifted for energies, which are extrapolated from a Gaussian smearing of 0.2 eV. Each energy had a search for lower electronic states. rev-vdW-DF2's also tested for a magnet, and the other methods have spin only where it found one. In a bond or a structure the slab's atoms are marked (s) and the layer's (l), and z is from the slab's highest atom under the layer alone. Atoms count as bonded within 1.22 times the sum of their covalent radii plus 0.1 Å, and hollows of different stacking aren't told apart. Wavenumbers are with the slab held still, so by the reduced mass the stretch of a bond to one of its atoms is too low, by up to about half where that atom is much the lighter. The layer is held still too, so the stretch of a heavy atom's bond to one of its light atoms can be several times too low. The layer's copies are spectators, and whatever the equation names is added to them. Every structure has that same count, which stay whole on the slab but are arranged anew, and its energy is taken against the layer alone, as its own search arranged it, which needn't be the lowest way. What is added can squeeze the spectators into the rest of a small cell, which can cost more than on a wide face at this coverage. Only a metal atom that is added, bare or in a complex, may bond to spectators, and not if one of its ligands is their like. Any other bond to one counts as another species, and so as another step. Whether such a layer would form, or last at a process's temperature, isn't tested here. Each reactant and product is at its lowest found, in a cell of its own with the whole layer.", "the_layer_alone_in_rev-vdW-DF2": {"copies_by_their_bonds": {"C to 1 Rh (×2); O to 1 Rh (×2)": 2, "C to 1 Rh (×3); O to 1 Rh (×2)": 1}}, "search": "The learned potential PET-MAD began 18 scans and 40 guesses with the bonds half made, tried tops in 64 further arrangements of the spectators, and refined the lowest. DFT tried 2 of its lowest paths, and a lower one may exist. Moves between sites, of the spectators too, are taken to be faster than the step.", "known_errors": ["Against 15 barriers of small molecules on Ru, Rh, Ir and NiAl, derived from measurements (three are those of functionals that match molecular beams, one of them RPBE), the mean absolute error was 0.41 eV (46% of the mean size) in rev-vdW-DF2, 0.50 (55%) in r²SCAN+rVV10, 0.35 (39%) in optB88-vdW and 0.16 (18%) in RPBE. On average rev-vdW-DF2 put the 7 from the gas 0.56 eV (77%) too low, the 5 splittings on the surface 0.29 eV (31%) too low and the 3 recombinations 0.28 eV (22%) too high. In rev-vdW-DF2, 29 differences between them of over 0.2 eV (0.87 on average) were 58% off, and 86% had the right sign. So rev-vdW-DF2 missed our pass mark (0.2 eV and 25%, with differences under 50% off and 85% right in sign). RPBE met it. Trends between faces are barely tested. No measured case had a halogen, a precursor or a large ligand, or was on Mo or a silicide.", "That check is of clean faces. Among spectators only two values were checked, water's binding among O on Ru and CO's barrier to burning among O on Rh (with 0.44 of a layer, against the measured 0.5), and the mean absolute error was 0.18 eV (20% of the mean size) in rev-vdW-DF2, 0.33 (37%) in r²SCAN+rVV10, 0.18 (21%) in optB88-vdW and 0.27 (30%) in RPBE. These are too few for a pass.", "A lower arrangement may exist. A fragment that is no step's reactant has seldom had such a start.", "Of 161 random states and tops on covered faces, a search twice as long from another seed found one lower by over 0.1 eV for 29 (18%), by 1.12 eV at most, and only a higher one for 25. It found one for 1 of the 2 that had none.", "In 14 random cases with no spin in the narrower cells, VASP's r²SCAN+rVV10 gave the saddles' heights over their two ends within 0.008 eV of this program's on average (1.0% of their mean size), and 0.04 eV at worst."], "outcome": "The top is a saddle that was converged on DFT's forces, with a negative curvature along its mode. DFT relaxations from its two sides gave the structures before and after it. Those could stop at 0.05 eV/Å, so either may be a shelf and no true minimum.", "top_above_the_reactants_eV": {"covered": {"rev-vdW-DF2": 0.84, "r²SCAN+rVV10": 0.84, "optB88-vdW": 0.87, "RPBE": 1.09, "range": "0.25 eV, 27% of their mean size (0.03 eV without RPBE)"}, "clean": {"rev-vdW-DF2": 0.51, "r²SCAN+rVV10": 0.54, "optB88-vdW": 0.58, "RPBE": 0.71}}, "top_above_the_free_molecule_eV": {"covered": {"rev-vdW-DF2": -0.23, "r²SCAN+rVV10": -0.38, "optB88-vdW": -0.24, "RPBE": 0.72, "range": "1.10 eV, 280% of their mean size (0.15 eV without RPBE)", "signs": "differ, but only by RPBE's"}, "clean": {"rev-vdW-DF2": -0.31, "r²SCAN+rVV10": -0.44, "optB88-vdW": -0.28, "RPBE": 0.51}}, "top_above_the_products_eV": {"covered": {"rev-vdW-DF2": 1.11, "r²SCAN+rVV10": 1.2, "optB88-vdW": 1.15, "RPBE": 1.24, "range": "0.13 eV, 11% of their mean size (0.09 eV without RPBE)"}, "clean": {"rev-vdW-DF2": 1.03, "r²SCAN+rVV10": 1.14, "optB88-vdW": 1.09, "RPBE": 1.12}}, "reaction_energy_eV": {"covered": {"rev-vdW-DF2": -0.27, "r²SCAN+rVV10": -0.37, "optB88-vdW": -0.28, "RPBE": -0.15, "range": "0.22 eV, 82% of their mean size (0.10 eV without RPBE)", "signs": "agree"}, "clean": {"rev-vdW-DF2": -0.51, "r²SCAN+rVV10": -0.6, "optB88-vdW": -0.51, "RPBE": -0.41}}, "rise_of_the_top_from_the_clean_face_eV": {"rev-vdW-DF2": 0.08, "r²SCAN+rVV10": 0.06, "optB88-vdW": 0.04, "RPBE": 0.22, "range": "0.18 eV, of values near zero (0.04 eV without RPBE)", "signs": "agree"}, "rates": {"about": "By transition-state theory, at kT/h over the highest in free energy of the top and the two sides, with no tunnelling, diffusion or count of equivalent paths. Where two fragments meet, a constant is per site, and is to be multiplied by both coverages. The adsorbate's atoms vibrate harmonically on a rigid slab, with imaginary modes and those under 50 cm⁻¹ raised to that, which understates the entropy of what is loosely bound. They leave out the layer's own vibrations and the entropy of its arrangements.", "°C": [200, 300, 400], "forward": {"rev-vdW-DF2_zero_point_change_to_the_top_eV": -0.24, "rev-vdW-DF2_prefactor_over_the_top_at_300_°C_per_s": "9.3e+12", "log10_rate_constant_per_s": {"rev-vdW-DF2": [6.5, 7.7, 8.6], "r²SCAN+rVV10": [6.5, 7.7, 8.6], "optB88-vdW": [6.1, 7.4, 8.3], "RPBE": [3.8, 5.5, 6.7], "range": [2.7, 2.2, 1.9], "range_without_RPBE": [0.4, 0.3, 0.3]}}, "backward": {"rev-vdW-DF2_zero_point_change_to_the_top_eV": -0.08, "rev-vdW-DF2_prefactor_over_the_top_at_300_°C_per_s": "1.6e+13", "log10_rate_constant_per_s": {"rev-vdW-DF2": [2.2, 4.2, 5.6], "r²SCAN+rVV10": [1.2, 3.3, 4.9], "optB88-vdW": [1.7, 3.8, 5.3], "RPBE": [0.8, 3.0, 4.6], "range": [1.4, 1.2, 1.0], "range_without_RPBE": [1.0, 0.9, 0.7]}}, "from_the_gas": {"about": "Of an ideal gas that is trapped at every collision, and then either leaves or takes this step, on 15 sites a nm². It assumes a free way to where the path begins, which may be a ready hole in the layer, so the real chance may be orders of magnitude lower.", "collisions_per_site_and_s_at_10_Pa": [14000.0, 13000.0, 12000.0], "log10_chance_per_collision_if_the_way_in_is_free": {"rev-vdW-DF2": [-0.1, -0.4, -0.6], "r²SCAN+rVV10": [0.0, 0.0, -0.1], "optB88-vdW": [-0.1, -0.3, -0.5], "RPBE": [-9.7, -8.5, -7.6], "range": [9.7, 8.5, 7.5], "range_without_RPBE": [0.1, 0.4, 0.5]}}}, "in_rev-vdW-DF2": {"apart": {"CH3OH*": "O to 1 Rh", "CH3O*": "O to 2 Rh", "H*": "H to 2 Rh"}, "along_the_path": {"before": {"eV_against_the_top_on_the_structures_mesh": -0.49, "parting_O5–H6_Å": 0.99, "bonded": "O to 1 Rh"}, "top": {"eV_against_the_top_on_the_structures_mesh": 0.0, "parting_O5–H6_Å": 1.37, "bonded": "O to 2 Rh; H to 1 Rh"}, "after": {"eV_against_the_top_on_the_structures_mesh": -0.88, "parting_O5–H6_Å": 3.21, "bonded": "O to 2 Rh; H to 3 Rh"}}, "at_the_top": {"bonds_to_the_slab_Å": {"O5–Rh(s)": [2.16, 2.18], "H6–Rh(s)": [1.87]}, "own_bonds_Å": {"C1–H2": 1.1, "C1–H3": 1.1, "C1–H4": 1.1, "C1–O5": 1.44}, "bader_charge_e": -0.22, "bader_charges_e": {"C1": 0.46, "H2": 0.02, "H3": 0.03, "H4": 0.03, "O5": -0.98, "H6": 0.22}, "work_function_eV": {"the_layer_alone": 4.52, "with_it": 4.38}, "wavenumbers_cm-1": "1189i 85 105 122 212 284 291 422 893 957 1117 1129 1397 1425 1430 2932 3007 3016", "to_the_nearest_spectators_Å": ["H2–H(l) 2.48", "H4–H(l) 2.53", "H4–H(l) 2.75"], "structure_Å": "C1 0.00 0.00 2.43; H2 0.66 0.84 2.67; H3 -0.93 0.08 3.01; H4 0.50 -0.95 2.68; O5 -0.31 0.04 1.03; H6 0.69 -0.03 0.09; Rh(s) -1.84 1.16 -0.05; Rh(s) -1.33 -1.53 -0.06; Rh(s) 0.92 -1.05 -1.45; H(l) 1.96 2.95 2.76; H(l) 2.92 -1.40 2.08; H(l) 1.69 -3.28 1.83"}}, "notes": ["Some of the clean face's values are from a cell of another width."], "doubts": ["The barrier to getting through the layer from the gas has no estimate here, and may be what limits this step."], "run_times": ["a search for a fragment's layers with the learned potential PET-MAD (260 atoms): 11,988 s on 16 vCPUs (AMD EPYC).", "anneals by molecular dynamics, and relaxations with a learned potential, and not DFT (162 atoms): 139 s on one shared H100.", "relaxations with a learned potential, and not DFT (162 atoms): 3 s on one shared H100.", "rev-vdW-DF2 relaxation of a slab in our DFT code, 4 runs (162 atoms): 449 to 1,946 s each on 16 vCPUs (AMD EPYC).", "rev-vdW-DF2 single point on a slab in our DFT code, with a search for lower electronic states, 4 runs (162 to 168 atoms): 250 to 1,163 s each on 16 vCPUs (AMD EPYC, Intel Xeon).", "a search for a fragment's poses with the learned potential PET-MAD (126 atoms): 472 s on 16 vCPUs (AMD EPYC).", "a search for a step's saddles with the learned potential PET-MAD, 2 runs (126 to 168 atoms): 1,041 to 1,635 s each on 16 vCPUs (Intel Xeon).", "a search for a fragment's poses among spectators with the learned potential PET-MAD (168 atoms): 1,515 s on 16 vCPUs (Intel Xeon).", "rev-vdW-DF2 search for a saddle and its ends in our DFT code, with the learned potential PET-MAD choosing the steps (168 atoms): 4,516 s on 16 vCPUs (Intel Xeon).", "r²SCAN+rVV10 single point on a slab in our DFT code, with a search for lower electronic states, 2 runs (162 to 168 atoms): 286 to 342 s each on 16 vCPUs (AMD EPYC).", "optB88-vdW single point on a slab in our DFT code, with a search for lower electronic states, 2 runs (162 to 168 atoms): 103 to 106 s each on 16 vCPUs (AMD EPYC).", "RPBE single point on a slab in our DFT code, with a search for lower electronic states, 2 runs (162 to 168 atoms): 128 to 194 s each on 16 vCPUs (Intel Xeon).", "rev-vdW-DF2 force constants of an adsorbate by finite differences in our DFT code (168 atoms): 3,269 s on 16 vCPUs (Intel Xeon)."]}